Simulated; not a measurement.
{"formula": "TaZnGa2", "space_group": "P4/mmm", "property": "relaxed structure and formation energy", "method": {"name": "r²SCAN", "program": "dft", "known_error": "On alloys and other crystals with few anions or none in our tests, it missed measured formation enthalpies by 0.05 eV per atom and volumes by 1.5% on average. Its competing phases and elements may have used any of our builds. Put on one zero, their energies agreed within 0.13 meV per atom in nine of ten, but about one magnetic run in fifty ended in another state."}, "notes": ["A learned potential took the relaxation's first steps, and DFT finished it. No distortion of lower symmetry was looked for, except any that an order of spins or orbitals brings, so the crystal may be unstable against one.", "The values with spin–orbit coupling rest on a further run, with no atom moved. All the others leave it out.", "The hull is built from a list of measured and predicted phases of these elements, in the same method. Most of those were relaxed by a learned potential and then loosely by DFT, which in a few left the potential's cell as it was.", "In our tests the cohesive energies of 22 transition metals missed by 0.4 eV per atom on average, and a compound carries its elements' errors in proportion.", "The states at the Fermi level are averaged over about 0.1 eV.", "The formation energy is relative to bcc Ta, hcp Zn and α-Ga.", "Our list of phases has no other structure of this formula, so none was compared."], "structure": {"cell": {"a": 3.981, "c": 3.859}, "sites": [["Ta", "1a", 0, 0, 0], ["Zn", "1c", 0.5, 0.5, 0], ["Ga", "2e", 0, 0.5, 0.5]], "relaxed_in": "r²SCAN", "before_relaxation": {"source": "a calculated one from the Alexandria database", "space_group": "P4/mmm", "cell": {"a": 4.034, "c": 3.884}, "sites": [["Ta", "1a", 0, 0, 0], ["Zn", "1c", 0.5, 0.5, 0], ["Ga", "2e", 0, 0.5, 0.5]]}}, "values": {"formation_energy_eV_per_atom": -0.093, "energy_above_hull_meV_per_atom": 116, "cohesive_energy_eV_per_atom": 3.87, "band_gap_eV": 0.0, "states_at_fermi_level_per_eV_per_atom": 0.42, "unenhanced_sommerfeld_coefficient_mJ_per_K2_per_mol_of_atoms": 0.99, "density_g_per_cm3": 10.48, "volume_Å3_per_atom": 15.28, "magnetic_order": "none", "formation_energy_with_spin_orbit_eV_per_atom": -0.089, "band_gap_with_spin_orbit_eV": 0.0, "states_at_fermi_level_with_spin_orbit_per_eV_per_atom": 0.43, "dimensions_of_bonding": 3, "is_polar": false, "nearest_neighbours_Å": {"Ta–Ga": 2.77, "Zn–Ga": 2.77}, "neighbours": {"Ta": "8 Ga at 2.77 Å and 4 Zn at 2.81 Å [cuboctahedron]", "Zn": "8 Ga at 2.77 Å and 4 Ta at 2.81 Å [cuboctahedron]", "Ga": "4 Ta at 2.77 Å, 4 Zn at 2.77 Å and 4 Ga at 2.81 Å [cuboctahedron]"}, "shortest_distances_of_other_pairs_Å": {"Ta–Ta": 3.86, "Zn–Zn": 3.86}, "lowest_mixture_of_other_formulas": [{"formula": "Ta5Ga13", "space_group": "Cmmm", "share_of_atoms": 0.346, "formation_energy_eV_per_atom": -0.232, "structure_is_by_analogy": true}, {"formula": "TaZn3Ga3", "space_group": "R-3m", "share_of_atoms": 0.337, "formation_energy_eV_per_atom": -0.15, "structure_is_by_analogy": true}, {"formula": "TaZnGa", "space_group": "P4_122", "share_of_atoms": 0.317, "formation_energy_eV_per_atom": -0.246, "structure_is_from": "our own calculations"}], "energy_above_that_mixture_meV_per_atom": 116}, "notes_on_the_results": {"notes": ["No lower state came from starting with parallel or opposed spins."]}, "run_times": {"relaxation_and_ground_state": ["The learned potential PET-MAD, first guess at the structure, which DFT may not use (4 atoms): 11 s on 4 vCPUs (AMD EPYC).", "r²SCAN single point, 12 runs: from 6 s (4 atoms, 500 k-points, light settings) to 15 s (8 atoms, 320 k-points, spin-polarised, light settings) on 4 vCPUs (Intel Xeon), summing to 1.8 min.", "r²SCAN relaxation (4 atoms, 588 k-points, 5 steps): 11 s on 4 vCPUs (Intel Xeon).", "r²SCAN relaxation (4 atoms, 3,528 k-points, 5 steps): 10 s on 16 vCPUs (Intel Xeon).", "r²SCAN single point with band energies (4 atoms, 686 k-points, bands at 326 k-points): 16 s on 4 vCPUs (Intel Xeon).", "r²SCAN single point with density of states (4 atoms, 2,304 k-points): 21 s on 4 vCPUs (Intel Xeon).", "r²SCAN+SOC single point with density of states (4 atoms, 2,304 k-points): 16 s on 16 vCPUs (Intel Xeon).", "Together these used 18 vCPU-minutes."]}}